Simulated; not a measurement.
{"formula": "EuCu5", "space_group": "P6/mmm", "property": "Bader charges", "method": {"name": "r²SCAN, with Bader's analysis of the density", "program": "our DFT code", "known_error": "In our tests on over 100 crystals, our DFT code's and VASP's mean charges of an element differed by 0.01 e in the median, and by about 0.3 e at most, in perchlorates, where our DFT code's match a calculation with all the electrons."}, "notes": ["A Bader charge is not an oxidation state: in a salt it's usually smaller, and in an alloy it also counts how the atoms share the space.", "Our own script averages the atoms' charges, and gives any maximum of the density on a bond between two like atoms of a non-metal or metalloid to those atoms.", "Electrons between the atoms, as in an electride, count as an atom's unless the density has a maximum there.", "The remaining notes are on the crystal's structure and ground state.", "r²SCAN puts Eu's filled 4f levels too high, which narrows the gap of a compound of divalent Eu or closes it, and its volume can be 5% too small. It also binds trivalent Eu too weakly, by about 0.6 eV for each Eu atom beyond its usual error, in our test against measurement.", "r²SCAN can choose the wrong magnetic order in a metal."], "values": {"mean_charges_e": {"Eu": 1.31, "Cu": -0.26}, "mean_basin_volumes_Å3": {"Eu": 18.6, "Cu": 14.5}}, "structure": {"cell": {"a": 5.113, "c": 4.014}, "sites": [["Eu", "1a", 0, 0, 0], ["Cu", "2c", "1/3", "2/3", 0], ["Cu", "3g", 0.5, 0, 0.5]], "relaxed_in": "r²SCAN", "starting_structure": "a calculated one from the Materials Project"}, "ground_state": {"method": "r²SCAN", "program": "our DFT code", "energy_above_hull_meV_per_atom": 0, "magnetic_order": "ferromagnetic"}, "run_times": {"this_property": ["Our DFT code, r²SCAN single point with Bader charges (6 atoms, 1,600 k-points, spin-polarised): 84 s on 4 vCPUs (AMD EPYC)."]}}